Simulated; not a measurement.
{"series": "A vacancy of O, in a stack of amorphous Al₂O₃ between TiN(001) electrodes, by its depth", "what_changes": "its depth", "about": "These values are gathered from the members' own records, and the series may have further members that aren't given here. A pair of members is compared in the methods that have both. The methods disagree on it if two put it in opposite orders, each by more than any stated margin, and it's otherwise too close to tell if one is within that margin. Signs are counted likewise. A percentage is null where the mean size is within the margin. Agreement between methods doesn't show that they're right.", "quantities": [{"quantity": "the formation energy at the electrode's Fermi level, with atoms from their elements, in eV"}, {"quantity": "the shift of the electron barrier at the nearer interface, in eV", "methods_and_checks": ["Plane-wave PAW DFT, with waves that fade out about a cutoff of 510 eV and end at 561, a shifted 2×2×1 k-mesh and 0.2 eV of Gaussian smearing, extrapolated to none. The meta-GGA r²SCAN relaxed all the atoms, and so did the screened hybrid HSE06 for a defect that was put over 3.5 Å into the oxide. The other values, with the meta-GGA LAK's and the GGA PBEsol's, are single points on r²SCAN's structures. Each functional's last run had a search for lower electronic states, and a free spin unless a note says otherwise. A hybrid gives the oxide the widest gap of these, and is the least suited to the metal. Against 10 measured barriers for electrons, in stacks with stoichiometric interfaces, HSE06 was 1.34 eV off on average (42% of their size), mostly too low. That failed our check, as it did no better between like cases than predicting no change. Against 8 measured barriers for electrons, in stacks with oxidised interfaces, HSE06 was 0.80 eV off on average (25% of their size), mostly too low. That failed our check, as it did no better between like cases than predicting no change. A defect's shift of the barrier had the measured sign in 9 of 9 cases in HSE06, as a median over sites, though 7 of those medians were under 0.1 eV. No formation energy or size of a shift was checked. The members also differ in their sites' own bonding. The cell is neutral, so any charge on the defect comes from the electrodes, whose Fermi level sets it. Every value is for this cell's 8.6 × 10¹³ defects per cm², with no correction to a lone defect. Inside the oxide that density favours smaller charges, lowers a positive defect's levels and raises a negative one's. No value has vibrations or temperature. In r²SCAN this glass's bands lie about 0.6 eV lower in its middle than near its faces, which a charged defect feels, and which the given edges average out. "], "members": [{"member": "2.2 Å from the electrode's outer plane at interface 1, where O237 had three Al and one Ti", "note": "In r²SCAN the bonding also changed over 5 Å from the defect (O238–Al265 and O138–Al265), which is particular to this model, and the bands' shifts include that dipole.", "HSE06": 0.06, "r²SCAN": 0.05, "PBEsol": 0.05}, {"member": "3.8 Å from the electrode's outer plane at interface 1, in the amorphous Al₂O₃, where O229 had three Al", "note": "In HSE06 and r²SCAN the bonding also changed over 5 Å from the defect (5 bonds), which is particular to this model, and the bands' shifts include that dipole. The barrier's shift is this form's, and not the defect's in general."}, {"member": "3.5 Å from the electrode's outer plane at interface 2, in the amorphous Al₂O₃, where O203 had three Al", "note": "The barrier's shift is this form's, and not the defect's in general. In r²SCAN another form is 0.05 eV higher, and at this cell's density shifts it by −0.26 eV instead of −0.05.", "HSE06": -0.08, "r²SCAN": -0.05}, {"member": "2.0 Å from the electrode's outer plane at interface 2, where O176 had two Al and one Ti", "HSE06": 0.0, "r²SCAN": -0.01, "PBEsol": 0.01}]}]}